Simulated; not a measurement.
{"material": "amorphous In₅₁Sn₄₉ oxide", "family": "amorphous oxide semiconductors", "design": {"base": "Sn", "second": "In", "second_percent": 51, "third": null, "third_percent": 0, "fourth": null, "fourth_percent": 0}, "nominal_atomic_percent": {"In": 18.58, "O": 63.57, "Sn": 17.85}, "method": "One cell of this glass, which learned potentials quenched from the melt and DFT then relaxed. One cell's values scatter about the glass's. Springs kept the hot anions from pairing. So fast a quench leaves more disorder than a real glass has, and the composition may really crystallise or unmix. VASP then calculated the cells in r²SCAN+rVV10 at one k-point, without spin. A cell counts as relaxed if no force is over 0.15 eV/Å. A learned potential proposes how the ions follow a strain or a field, and directions in which it slides are pinned. That can leave one cell's modulus a fifth too high. The moduli are Voigt's averages, an upper bound. Neighbours are counted within 1.32 times the cation's usual distance to its three nearest anions, and their means are over the cations. The mean bond length averages each kind of bond's median. The formation energy is from the elements' crystals and molecules, whose runs had their own cutoff and k-meshes, with no correction. The electrons' responses are plain r²SCAN's. The spectrum is of independent electrons on a finer mesh, with the empty bands raised by HSE06's shift. Tauc's line is fitted where α is 30,000 to 200,000 per cm, and no gap is given where it ends well below the cells' lowest transitions. The index is at 633 nm, from ε∞ in a finite field, with that spectrum's dispersion.", "check_against_measurements": {"summary": "Against measurements on dense films and bulk glasses of oxides and oxynitrides, this method's mean error, and its root-mean-square error in a change, were: density 1% low and 5% (45 cases); Young's modulus 18% low and 21% (29 cases); index 1% high and 3% (34 cases); dielectric constant κ 3% low and 37% (76 cases); Tauc gap 13% low and 23% (31 cases, and 1 with no value). Over amorphous materials of all sorts, they were 1% high and 2% for 50 bond lengths, and 1% high and 13% for 53 coordination numbers. No formation energy or thermal conductivity was compared.", "properties": {"density": {"bar": "met", "least_change_taken_as_resolved": "12%"}, "Young's modulus": {"bar": "missed, with an error in a change of 21% (23% among films), against a bar of 11% and 64% for predicting no change", "least_change_taken_as_resolved": "26%"}, "refractive index": {"bar": "missed, with an error in a change of 4.1% among films, against a bar of 3.5% and 19% for predicting no change", "least_change_taken_as_resolved": "7%"}, "dielectric constant κ": {"bar": "missed, with an error in a change of 37% (45% among films), against a bar of 15% and 90% for predicting no change", "least_change_taken_as_resolved": "57%"}, "mean bond length": {"bar": "missed, with an error in a change of 2.7% among films, against a bar of 2% and 22% for predicting no change", "least_change_taken_as_resolved": "4%"}, "mean coordination number": {"bar": "missed, with an error in a change of 13% (15% among films), against a bar of 10% and 69% for predicting no change", "least_change_taken_as_resolved": "17%"}}}, "atoms_in_the_cell": {"In": 18, "O": 61, "Sn": 17}, "density_g_per_cm3": 6.665, "youngs_modulus_gpa": 114.598, "mean_coordination": 5.629, "mean_bond_length_angstrom": 2.11, "formation_energy_ev_per_atom": -1.766, "bulk_modulus_gpa": 109.028, "shear_modulus_gpa": 43.251, "failures": [], "structure_from_the_learned_potential": {"cubic_cell_side_angstrom": 10.822, "positions_angstrom": {"In": [[5.347, 0.933, 3.165], [4.702, 7.332, 0.046], [8.447, 6.219, 10.447], [6.946, 9.438, 1.289], [3.739, 6.953, 3.261], [9.513, 8.629, 7.612], [5.304, 3.266, 10.37], [0.251, 5.228, 7.934], [0.432, 0.644, 6.901], [8.873, 0.477, 4.102], [2.466, 7.989, 8.376], [2.341, 5.156, 5.699], [4.724, 5.399, 8.079], [4.003, 3.856, 2.482], [6.457, 8.64, 8.274], [9.92, 9.059, 1.974], [1.878, 2.534, 10.041], [8.293, 0.922, 10.092]], "O": [[3.949, 4.081, 6.688], [2.231, 6.071, 7.628], [0.906, 3.777, 6.521], [0.657, 1.073, 8.875], [9.736, 1.604, 5.818], [2.333, 7.048, 4.733], [4.311, 2.544, 4.176], [10.49, 9.751, 5.993], [8.098, 10.27, 8.174], [6.375, 5.338, 6.568], [4.111, 5.071, 10.096], [3.89, 5.039, 4.224], [1.872, 6.144, 2.014], [6.243, 1.254, 10.34], [1.14, 4.428, 9.668], [2.378, 8.978, 6.504], [8.22, 9.251, 3.187], [8.9, 2.233, 0.782], [3.797, 2.066, 9.478], [6.796, 2.751, 6.234], [5.569, 2.805, 1.559], [7.311, 1.247, 2.869], [9.255, 2.878, 3.425], [2.579, 7.296, 10.345], [10.333, 0.313, 2.722], [4.833, 7.375, 8.697], [6.827, 7.337, 0.852], [0.148, 5.224, 4.36], [8.726, 9.991, 0.352], [5.884, 7.184, 3.895], [0.867, 1.286, 0.55], [8.128, 7.942, 5.838], [9.065, 4.626, 6.073], [10.592, 7.761, 3.705], [3.315, 0.897, 2.416], [5.513, 8.866, 6.346], [9.877, 7.038, 0.973], [4.789, 5.794, 1.759], [1.091, 2.436, 3.812], [7.57, 4.801, 1.064], [1.854, 9.969, 3.815], [2.688, 3.581, 0.962], [8.651, 6.039, 3.291], [5.46, 0.405, 7.73], [5.673, 9.377, 10.3], [0.919, 9.291, 1.031], [0.488, 9.005, 8.826], [7.327, 10.75, 5.356], [10.63, 7.034, 6.595], [9.187, 5.028, 8.815], [6.544, 4.251, 3.583], [3.824, 8.374, 1.778], [8.148, 7.599, 8.859], [8.267, 2.185, 8.331], [2.358, 0.964, 6.286], [5.725, 9.736, 2.933], [10.793, 4.149, 1.479], [3.421, 9.927, 8.507], [2.948, 10.535, 0.009], [6.434, 4.427, 9.09], [4.29, 0.05, 4.803]], "Sn": [[9.306, 6.486, 5.122], [3.966, 10.249, 6.607], [2.601, 1.165, 4.321], [6.703, 8.882, 4.637], [7.757, 4.14, 7.609], [10.709, 5.887, 2.426], [10.399, 3.373, 5.044], [5.428, 4.0, 5.307], [7.274, 0.967, 7.05], [6.752, 6.033, 2.486], [10.64, 2.21, 1.977], [2.626, 9.901, 1.915], [1.065, 8.539, 5.081], [7.588, 3.068, 2.126], [2.265, 5.416, 0.173], [1.004, 10.379, 10.169], [4.62, 0.224, 9.693]]}}, "structure_relaxed_by_dft": {"cubic_cell_side_angstrom": 10.803, "positions_angstrom": {"In": [[5.346, 0.941, 3.162], [4.688, 7.319, 0.04], [8.418, 6.2, 10.423], [6.935, 9.43, 1.28], [3.728, 6.941, 3.255], [9.492, 8.618, 7.592], [5.304, 3.264, 10.364], [0.257, 5.226, 7.926], [0.419, 0.644, 6.888], [8.873, 0.452, 4.107], [2.467, 7.973, 8.362], [2.336, 5.137, 5.686], [4.693, 5.388, 8.061], [3.968, 3.838, 2.477], [6.444, 8.63, 8.26], [9.906, 9.044, 1.964], [1.871, 2.522, 10.009], [8.306, 0.933, 10.063]], "O": [[3.936, 4.048, 6.677], [2.243, 6.049, 7.614], [0.895, 3.761, 6.522], [0.645, 1.07, 8.857], [9.695, 1.605, 5.82], [2.321, 7.03, 4.725], [4.3, 2.538, 4.185], [10.453, 9.744, 5.957], [8.112, 10.27, 8.163], [6.358, 5.337, 6.553], [4.094, 5.057, 10.082], [3.883, 5.029, 4.215], [1.877, 6.13, 2.023], [6.246, 1.255, 10.325], [1.126, 4.419, 9.648], [2.371, 8.961, 6.492], [8.209, 9.213, 3.185], [8.887, 2.231, 0.784], [3.795, 2.072, 9.454], [6.772, 2.745, 6.22], [5.553, 2.778, 1.576], [7.319, 1.233, 2.881], [9.247, 2.895, 3.414], [2.552, 7.286, 10.33], [10.329, 0.314, 2.719], [4.816, 7.364, 8.678], [6.821, 7.326, 0.847], [0.154, 5.208, 4.355], [8.729, 9.985, 0.35], [5.869, 7.166, 3.892], [0.861, 1.28, 0.548], [8.108, 7.913, 5.835], [9.034, 4.617, 6.051], [10.571, 7.748, 3.692], [3.306, 0.909, 2.409], [5.498, 8.846, 6.335], [9.865, 7.023, 0.955], [4.783, 5.774, 1.75], [1.097, 2.438, 3.817], [7.558, 4.779, 1.055], [1.855, 9.951, 3.813], [2.664, 3.554, 0.959], [8.636, 6.026, 3.281], [5.46, 0.406, 7.715], [5.667, 9.364, 10.281], [0.926, 9.265, 1.032], [0.483, 8.992, 8.801], [7.313, 10.723, 5.352], [10.627, 7.029, 6.58], [9.173, 5.03, 8.791], [6.546, 4.243, 3.582], [3.824, 8.36, 1.767], [8.131, 7.588, 8.846], [8.263, 2.205, 8.315], [2.351, 0.96, 6.284], [5.709, 9.721, 2.922], [10.782, 4.152, 1.463], [3.406, 9.92, 8.497], [2.947, 10.531, 0.009], [6.427, 4.437, 9.082], [4.289, 0.046, 4.793]], "Sn": [[9.293, 6.468, 5.115], [3.954, 10.232, 6.597], [2.6, 1.164, 4.319], [6.69, 8.864, 4.629], [7.74, 4.136, 7.596], [10.688, 5.882, 2.422], [10.377, 3.363, 5.04], [5.418, 3.994, 5.297], [7.273, 0.974, 7.036], [6.74, 6.021, 2.478], [10.627, 2.214, 1.97], [2.627, 9.888, 1.913], [1.058, 8.52, 5.074], [7.577, 3.057, 2.131], [2.251, 5.401, 0.177], [0.999, 10.358, 10.155], [4.617, 0.233, 9.67]]}}, "run_times": ["melt and quench on the learned potential PET-MAD-S 1.6, 3 runs (96 to 99 atoms): 2,203 to 3,297 s each on 16 vCPUs (AMD EPYC, Intel Xeon).", "r²SCAN+rVV10 relaxation in VASP, 6 runs (96 to 99 atoms): 443 to 1,543 s each on 16 vCPUs (AMD EPYC, Intel Xeon).", "r²SCAN response to a field in VASP, 4 runs (96 to 99 atoms): 1,571 to 3,548 s each on 16 vCPUs (AMD EPYC, Intel Xeon).", "r²SCAN+rVV10 force constants in VASP, 4 runs (96 to 99 atoms): 749 to 1,683 s each on 16 vCPUs (AMD EPYC, Intel Xeon).", "r²SCAN+rVV10 elastic constants in VASP, 6 runs (96 to 99 atoms): 1,162 to 3,193 s each on 16 vCPUs (AMD EPYC, Intel Xeon).", "HSE06 levels in VASP, 4 runs (96 to 99 atoms): 212 to 300 s each on 16 vCPUs (AMD EPYC, Intel Xeon).", "r²SCAN optical spectrum in VASP, 4 runs (96 to 99 atoms): 1,109 to 1,548 s each on 16 vCPUs (AMD EPYC, Intel Xeon).", "melt and quench on the learned potential PET-MAD-S 1.6, 2 runs (96 atoms): 10,281 to 11,883 s each on 4 vCPUs (AMD EPYC).", "melt and quench on the learned potential PET-MAD-S 1.6 (with VASP's single points, to correct its pressure) (99 atoms): 3,825 s on 16 vCPUs (AMD EPYC)."]}